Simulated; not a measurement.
{"formula": "MgCdSe2", "space_group": "I-42d", "property": "orbital make-up of the electronic states", "method": {"name": "r²SCAN+rVV10, with Löwdin's projections of the states", "program": "our DFT code", "known_error": "In our tests on 61 crystals, our DFT code and VASP agreed within 0.05 eV on a centre and 1 point on a share nine times in ten, but another choice of orbitals often changes a share by 10 to 60% of itself, and typically moves a centre by 0.1 eV, or by 0.3 for an early metal's d and 0.7 for a metal's p."}, "notes": ["Our DFT code projects the states on free atoms' orbitals, made orthogonal by Löwdin's method, and our own script averages over energy, so counts and shares are approximate.", "A shell's centre is the mean energy of the middle 80% of its filled states, over all its element's atoms, and its marks are the means around their 10% and 90% points. Its count includes its share of the bonds, so a formally empty shell has one too.", "In our tests against measurement (in arXiv:1505.05245 and arXiv:2007.11150), r²SCAN put the d states of Zn and Cd 1.6 to 3.2 eV too high.", "Energies are from the valence-band top, and states are counted down to −17 eV. A shell may have gaps between its marks, so its centre is a mean and needn't be a level. Weight in a distant band can pull a mark far out, and the centre too.", "The shares of the highest filled and the lowest empty state are means over any states that are degenerate with them. Those within 0.3 eV can differ, since a flatter band nearby can outweigh that state.", "These states are calculated without spin–orbit coupling, which would split Se 4p.", "The remaining notes are on the crystal's structure and ground state.", "The gap in r²SCAN+rVV10 is typically 20 to 30% too narrow, by our tests."], "caution": "Some of these results are doubtful; see the notes after them.", "values": {"filled_shells": {"Cd 4d": {"electrons_per_atom": 10.0, "centre_eV": -7.47, "lower_mark_eV": -7.7, "upper_mark_eV": -7.3}, "Se 4p": {"electrons_per_atom": 5.3, "centre_eV": -1.64, "lower_mark_eV": -3.4, "upper_mark_eV": -0.5}}, "shares_within_0.3_eV_of_the_valence_band_top_percent": {"Se 4p": 94, "Cd 4d": 3, "the rest": 2}, "shares_within_0.3_eV_of_the_conduction_band_bottom_percent": {"Se 4p": 10, "the rest": 90}, "shares_of_the_highest_filled_state_percent": {"Se 4p": 95, "Cd 4d": 4, "the rest": 1}, "shares_of_the_lowest_empty_state_percent": {"Se 4p": 4, "the rest": 96}}, "structure": {"cell": {"a": 6.006, "c": 12.043}, "sites": [["Mg", "4a", 0, 0, 0], ["Cd", "4b", 0, 0, 0.5], ["Se", "8d", 0.2376, 0.25, 0.125]], "relaxed_in": "r²SCAN+rVV10", "starting_structure": "a calculated one from the Alexandria database"}, "ground_state": {"method": "r²SCAN+rVV10", "program": "our DFT code", "energy_above_hull_meV_per_atom": 13, "magnetic_order": "none"}, "notes_on_the_results": {"notes": ["The rest of the states lies in shells that aren't named, such as most elements' outer s, or in no orbital, as between the atoms. At the conduction-band bottom it is so large that the named shells are a poor description. Most metals' empty p shells aren't projected on, so their neighbours' counts and shares take in part of that weight."]}, "run_times": {"this_property": ["Our DFT code, r²SCAN+rVV10 single point with density of states (8 atoms, 5×5×5 k-mesh, 11×11×11 k-mesh for the density of states): 29 s on 16 vCPUs (AMD EPYC)."]}}